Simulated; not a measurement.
{"formula": "WB4", "space_group": "P6_3/mmc", "property": "the elastic constants, and the bulk, shear and Young's moduli", "method": {"name": "small strains, starting from the crystal as relaxed in LDA", "program": "our DFT code", "run_in": "LDA", "as_run": ["Our DFT code strained the relaxed crystal, in LDA."], "in_general": "The cell is strained slightly along each independent direction, its atoms are relaxed, and the elastic constants are read from the stresses, in the ground state's own method and magnetic order. The moduli are Hill's means for a dense polycrystal at 0 K. They say how a perfect crystal gives at first, and nothing of when it yields or breaks. Our DFT code, VASP or ABINIT gives the forces and stresses, and our own scripts fit the constants to them. Outside our DFT code they also relax the atoms, and they correct VASP's stress for its cutoff.", "caveats": ["Two compounds called WB₄ have this group. This is the stoichiometric one, made under high pressure, and a model of the usual one, which is about WB₄.₂, is calculated apart."]}, "notes": ["Our DFT code strained the relaxed crystal, in LDA."], "values": {"bulk_modulus_in_GPa": 320, "shear_modulus_in_GPa": 230, "Young's_modulus_in_GPa": 557}, "structure": {"cell": {"a": 2.916, "c": 10.885}, "sites": [["W", "2c", "1/3", "2/3", 0.25], ["B", "4f", "1/3", "2/3", 0.0455], ["B", "4f", "1/3", "2/3", 0.6112]], "relaxed_in": "LDA", "starting_structure": "a calculated one from the Open Quantum Materials Database"}, "notes_on_the_results": {"notes": ["Elastic constants in GPa (atoms relaxed under strains of about 2%, x along a and y in the plane of a and b): C₁₁ = 593, C₁₂ = 138, C₁₃ = 113, C₃₃ = 1036, C₄₄ = 178.", "A polycrystal, by Hill's mean: bulk modulus 320 GPa, shear modulus 230 GPa, Young's modulus 557 GPa, Poisson's ratio 0.21."]}, "run_times": {"this_calculation": ["Our DFT code, LDA relaxation in a fixed cell for the elastic constants, 4 runs (10 atoms, 3,703 k-points): from 7 s (4 steps) to 58 s (6 steps) on 16 vCPUs, summing to 2.1 min."]}}